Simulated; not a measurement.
{"material": "amorphous Zr₆₆La₃₄ oxide", "family": "optical oxide films and glasses", "design": {"base": "Zr", "second": "La", "second_percent": 34, "third": null, "third_percent": 0, "fourth": null, "fourth_percent": 0}, "nominal_atomic_percent": {"La": 12.01, "O": 64.66, "Zr": 23.32}, "method": "The learned potential PET-MAD-S 1.6 cooled 6 melts of about 100 atoms (starting temperature 3700 to 4300 K) at 81 to 270 K/ps, with its pressure corrected to DFT's, to 45% of their starting temperature, and then to 300 K in a few ps. r²SCAN+rVV10 then relaxed each glass's atoms and volume at 0 K. Springs kept the hot anions from pairing. So fast a quench leaves more disorder than a real glass has, and the composition may really crystallise or unmix. VASP then calculated the cells in r²SCAN+rVV10 at one k-point, without spin. A cell counts as relaxed if no force is over 0.15 eV/Å. A learned potential proposes how the ions follow a strain or a field, and directions in which it slides are pinned. That can leave one cell's modulus a fifth too high. The moduli are Voigt's averages, an upper bound. Neighbours are counted within 1.32 times the cation's usual distance to its three nearest anions, and their means are over the cations. The mean bond length averages each kind of bond's median. The formation energy is from the elements' crystals and molecules, whose runs had their own cutoff and k-meshes, with no correction. The electrons' responses are plain r²SCAN's. The spectrum is of independent electrons on a finer mesh, with the empty bands raised by HSE06's shift. Tauc's line is fitted where α is 30,000 to 200,000 per cm, and no gap is given where it ends well below the cells' lowest transitions. The index is at 633 nm, from ε∞ in a finite field, with that spectrum's dispersion.", "check_against_measurements": {"summary": "Against measurements on dense films and bulk glasses of oxides and oxynitrides, this method's mean error, and its root-mean-square error in a change, were: density 1% low and 5% (45 cases); Young's modulus 18% low and 21% (29 cases); index 1% high and 3% (34 cases); dielectric constant κ 3% low and 37% (76 cases); Tauc gap 13% low and 23% (31 cases, and 1 with no value). Over amorphous materials of all sorts, they were 1% high and 2% for 50 bond lengths, and 1% high and 13% for 53 coordination numbers. No formation energy or thermal conductivity was compared.", "properties": {"density": {"bar": "met", "least_change_taken_as_resolved": "12%"}, "Young's modulus": {"bar": "missed, with an error in a change of 21% (23% among films), against a bar of 11% and 64% for predicting no change", "least_change_taken_as_resolved": "26%"}, "refractive index": {"bar": "missed, with an error in a change of 4.1% among films, against a bar of 3.5% and 19% for predicting no change", "least_change_taken_as_resolved": "7%"}, "dielectric constant κ": {"bar": "missed, with an error in a change of 37% (45% among films), against a bar of 15% and 90% for predicting no change", "least_change_taken_as_resolved": "57%"}, "Tauc gap": {"bar": "missed, with an error in a change of 23%, against a bar of 9% and 39% for predicting no change", "least_change_taken_as_resolved": "26%"}, "mean bond length": {"bar": "missed, with an error in a change of 2.7% among films, against a bar of 2% and 22% for predicting no change", "least_change_taken_as_resolved": "4%"}, "mean coordination number": {"bar": "missed, with an error in a change of 13% (15% among films), against a bar of 10% and 69% for predicting no change", "least_change_taken_as_resolved": "17%"}}}, "known_limit": "In the comparison with measurements, five of nine films with much La or Zr had a calculated κ of 1.6 to 1.8 times the measured one, though two of LaLuO₃ had a third too little. So a rise in κ that comes from adding either may not be real.", "density_g_per_cm3": {"mean": 5.791, "standard_error": 0.049, "cells": 6}, "youngs_modulus_gpa": {"mean": 117.495, "standard_error": 5.372, "cells": 6}, "refractive_index": {"mean": 2.137, "standard_error": 0.013, "cells": 4}, "static_dielectric_constant": {"mean": 24.322, "standard_error": 0.835, "cells": 4}, "tauc_gap_ev": {"mean": 5.195, "standard_error": 0.031, "cells": 4}, "mean_coordination": {"mean": 6.682, "standard_error": 0.042, "cells": 6}, "mean_bond_length_angstrom": {"mean": 2.263, "standard_error": 0.005, "cells": 6}, "formation_energy_ev_per_atom": {"mean": -3.721, "standard_error": 0.006, "cells": 6}, "reuss_lower_bound_on_youngs_modulus_gpa": 109.724, "neighbours": {"La": {"O": {"number": 7.583, "median_distance_angstrom": 2.502}}, "O": {"La": {"number": 1.415, "median_distance_angstrom": 2.502}, "Zr": {"number": 2.238, "median_distance_angstrom": 2.113}}, "Zr": {"O": {"number": 6.216, "median_distance_angstrom": 2.113}}}, "spectrum": {"note": "Near and below the gap it includes the defect states that so fast a quench leaves.", "photon_energy_ev": [4.2, 4.7, 5.2, 5.7, 6.2, 6.7, 7.2, 7.7, 8.2], "epsilon_2": [0.0, 0.0, 0.044, 0.51, 1.894, 3.786, 5.18, 5.558, 5.452]}, "notes_on_the_results": {"remarks": ["2 of the 6 melts showed Bragg peaks at first, and ended amorphous only when cooled again, faster.", "HSE06's highest filled and lowest empty levels at Γ, which may be a defect's, lie 5.06, 5.01, 5.14, 5.07 eV apart in the cells. It puts the six levels on each side of the gap 1.11 eV further apart, on average, than r²SCAN does.", "Tauc's line is fitted to the cells' mean r²SCAN spectrum of independent electrons, raised by that much, where α is 30,000 to 200,000 cm⁻¹. α first reaches 10,000 cm⁻¹ at 5.35 eV and 100,000 cm⁻¹ at 5.90 eV.", "The cells' own indices are 2.117, 2.169, 2.114, 2.149, and those cells' mean density is 5.777 g/cm³."]}, "run_times": ["melt and quench on the learned potential PET-MAD-S 1.6 (with VASP's single points, to correct its pressure), 6 runs (99 to 102 atoms): 5,118 to 9,696 s each on 4 vCPUs (AMD EPYC).", "r²SCAN+rVV10 relaxation in VASP, 6 runs (99 to 102 atoms): 401 to 1,332 s each on 16 vCPUs (AMD EPYC, Intel Xeon).", "r²SCAN response to a field in VASP, 4 runs (99 to 102 atoms): 1,624 to 4,077 s each on 16 vCPUs (AMD EPYC, Intel Xeon).", "r²SCAN+rVV10 force constants in VASP, 4 runs (99 to 102 atoms): 831 to 1,264 s each on 16 vCPUs (AMD EPYC).", "r²SCAN+rVV10 elastic constants in VASP, 6 runs (99 to 102 atoms): 1,234 to 2,206 s each on 16 vCPUs (AMD EPYC, Intel Xeon).", "HSE06 levels in VASP, 4 runs (99 to 102 atoms): 348 to 581 s each on 16 vCPUs (AMD EPYC).", "r²SCAN optical spectrum in VASP, 4 runs (99 to 102 atoms): 794 to 1,352 s each on 16 vCPUs (AMD EPYC, Intel Xeon)."]}